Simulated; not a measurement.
{"material": "Cd on ZnO(10-10)", "family": "contacts to zinc oxide and gallium oxide", "design": {"semiconductor": "ZnO", "face": "(10-10)", "contact": "Cd"}, "name": "Cd on ZnO(10-10)", "semiconductor": "ZnO", "semiconductor_face": "(10-10)", "contact": "Cd", "contact_structure": "hcp", "contact_space_group": "P6_3/mmc", "spin": "none, so any magnetic order is left out", "terminating_element": null, "segregated_element": null, "method": "Periodic cells of alternating semiconductor and contact, each with two interfaces and its own orientation of the contact, which takes the strain. The learned potential PET-MAD chose each cell's endings and arrangement. Our DFT code then relaxed all but the semiconductor's middle in r²SCAN (PAW, 480 eV). A barrier joins r²SCAN's Fermi level to the bulk's HSE06 band edges through the electrostatic potential in that middle, with spin–orbit coupling in the valence edge. It and the interface energy are means of the cell's two interfaces. The interface energy is against the bulk semiconductor and the strained contact, whose strain energy is the learned potential's, at the chemical potentials given, which are in the middle of any range that is left free, and against the pure element for any added atoms. That with no reservoir has each cell at the potentials that favour it least, of those that the two crystals allow. A relaxation has settled once its forces are under 0.12 eV/Å and the next step promises under 0.03 eV, or once they are under 0.35 eV/Å and two steps have gained under 0.03 eV.", "check_against_measurements": {"summary": "This method failed its comparison with measurements on such contacts. Against published electron barriers of 28 contacts on ZnO and β-Ga₂O₃, it was 0.57 eV off (root mean square), and 0.28 eV too low on average. The difference between two contacts was 0.75 eV off, which is worse than the 0.25 eV of predicting none, as it makes barriers vary with the metal far more than measured ones do. Compounds and interface energies are unchecked. That comparison came before the search was made to favour stoichiometric faces, and a rerun of most of its cases was still worse than predicting none. The calculated gaps of ZnO and β-Ga₂O₃ are only 2.50 and 4.19 eV, against a measured 3.35 (as quoted in Allen's thesis, University of Canterbury, 2008) and 4.88 (as quoted by Mock et al., Physical Review B 96, 245205, 2017), so hole barriers are probably too low. So these values are this method's, and aren't known to be a real contact's.", "properties": {}}, "notes": ["every interface is clean and at 0 K; the search lets the outer 3 to 4 Å of each crystal mix, which for a reactive metal can take up most or all of the contact, as that may be only 11 Å thick", "the search is short and can miss the lowest arrangement, and the barriers have no image lowering or band bending", "the k-mesh is shifted to leave out the zone's centre, so states at a band's very edge aren't sampled; a negative barrier means that the Fermi level lies in the band, and its size is rough", "VASP supplied the band edges' small steps from the k-mesh to the true extrema, and the spin–orbit shift", "in choosing the cells, any more or less O than a stoichiometric face has was priced at whichever end of the semiconductor's range of chemical potentials favours it least"], "caution": "Some of these results are doubtful; see the notes after them.", "electron_barrier_eV": 0.09, "hole_barrier_eV": 2.41, "hse06_band_gap_eV": 2.5, "interface_energy_J_per_m2": 0.71, "interface_energy_with_no_reservoir_J_per_m2": 0.71, "values_are": "means over the cells", "cells_without_a_result": 0, "barrier_standard_error_eV": 0.19, "barrier_standard_error_is": "from the 0.27 eV by which such a contact's cells usually scatter", "chemical_potentials_against_the_elements_eV": {"Zn": -1.64, "O": -1.64, "Cd": 0.0}, "cells": [{"contact_face": "(10-10)", "contact_strains_percent": [4.6, -5.6], "area_angstrom2": 33.8, "formula": "Cd20O32Zn32", "electron_barrier_eV": 0.09, "hole_barrier_eV": 2.41, "interface_energy_J_per_m2": 0.74, "k_mesh": [6, 6, 1], "largest_force_eV_per_angstrom": 0.072, "relaxation_settled": true, "thickest_mixed_layer_angstrom": 0.0, "contact_atoms": 20, "contact_atoms_over_3.6_angstrom_from_the_semiconductors": 12, "structure_from_the_learned_potential": {"lattice_angstrom": [[3.239, 5.226, 0.0], [-3.239, 5.226, 0.0], [1.618, -1.497, 35.443]], "species": ["Cd", "Cd", "Cd", "Cd", "Cd", "Cd", "Zn", "Zn", "O", "O", "O", "O", "Zn", "Zn", "Zn", "Zn", "O", "O", "O", "O", "Zn", "Zn", "Zn", "O", "Zn", "O", "Zn", "O", "Zn", "O", "Zn", "O", "Zn", "O", "Zn", "O", "Zn", "O", "Zn", "O", "Zn", "O", "Zn", "O", "Zn", "O", "Zn", "O", "Zn", "O", "Zn", "O", "Zn", "O", "Zn", "Zn", "O", "O", "O", "O", "Zn", "Zn", "Zn", "Zn", "O", "O", "O", "O", "Zn", "Zn", "Cd", "Cd", "Cd", "Cd", "Cd", "Cd", "Cd", "Cd", "Cd", "Cd", "Cd", "Cd", "Cd", "Cd"], "cartesian_positions_angstrom": [[1.609, 4.663, -15.173], [-0.014, 2.076, -15.124], [0.001, 5.602, -12.702], [-0.015, 0.371, -12.698], [1.617, 2.914, -12.462], [-1.621, 2.934, -12.467], [1.617, 5.208, -10.254], [-1.621, 5.21, -10.257], [1.616, 3.246, -10.222], [-1.622, 3.248, -10.224], [-0.003, 5.85, -9.341], [-0.003, 0.624, -9.34], [-0.002, 7.836, -9.328], [-0.004, 2.611, -9.328], [-0.002, 5.211, -7.442], [-0.002, 10.436, -7.441], [-0.001, 8.46, -7.464], [-0.002, 3.234, -7.464], [1.617, 5.853, -6.542], [-1.621, 5.853, -6.541], [1.618, 7.835, -6.526], [-1.62, 7.835, -6.527], [1.619, 5.23, -4.657], [1.619, 3.251, -4.671], [-1.62, 5.23, -4.657], [-1.619, 3.251, -4.671], [0.0, 2.62, -3.74], [0.0, 0.64, -3.74], [0.0, 7.846, -3.74], [0.0, 5.866, -3.74], [0.0, 0.008, -1.87], [0.0, 8.479, -1.87], [0.0, 5.233, -1.87], [0.0, 3.253, -1.87], [1.619, 2.62, -0.935], [-1.619, 5.866, -0.935], [-1.619, 2.62, -0.935], [1.619, 5.866, -0.935], [-1.619, 5.233, 0.935], [-1.619, 3.253, 0.935], [1.619, 5.233, 0.935], [1.619, 3.253, 0.935], [0.0, 7.846, 1.87], [0.0, 5.866, 1.87], [0.0, 2.62, 1.87], [0.0, 0.64, 1.87], [0.0, 5.233, 3.74], [0.0, 3.253, 3.74], [0.0, 0.008, 3.74], [0.0, 8.479, 3.74], [-1.619, 2.619, 4.657], [1.619, 5.865, 4.67], [1.62, 2.619, 4.657], [-1.62, 5.865, 4.671], [-1.62, 5.226, 6.527], [1.619, 5.226, 6.526], [-1.618, 3.244, 6.542], [1.621, 3.243, 6.541], [-0.0, 0.627, 7.464], [0.0, 5.853, 7.464], [0.001, 7.829, 7.442], [0.002, 2.604, 7.442], [0.0, 10.455, 9.326], [0.0, 5.23, 9.326], [0.002, 8.466, 9.341], [0.002, 3.241, 9.341], [1.619, 5.866, 10.225], [-1.62, 5.866, 10.224], [-1.617, 7.825, 10.254], [1.622, 7.825, 10.252], [-1.615, 5.41, 12.441], [1.626, 5.413, 12.443], [-0.002, 8.111, 12.71], [0.002, 2.885, 12.714], [-0.004, 6.359, 15.077], [-1.626, 3.777, 15.223], [1.62, 3.772, 15.225], [-0.008, 1.139, 15.08], [-0.018, 4.788, 17.689], [1.604, 7.385, 17.761], [3.221, 4.784, 17.689], [1.599, 2.159, 17.764], [1.61, 5.793, 20.31], [-0.021, 3.173, 20.275]]}, "structure_relaxed_in_r2scan": {"lattice_angstrom": [[3.239, 5.226, 0.0], [-3.239, 5.226, 0.0], [1.62, -1.278, 35.478]], "species": ["Cd", "Cd", "Cd", "Cd", "Cd", "Cd", "Zn", "Zn", "O", "O", "O", "O", "Zn", "Zn", "Zn", "Zn", "O", "O", "O", "O", "Zn", "Zn", "Zn", "O", "Zn", "O", "Zn", "O", "Zn", "O", "Zn", "O", "Zn", "O", "Zn", "O", "Zn", "O", "Zn", "O", "Zn", "O", "Zn", "O", "Zn", "O", "Zn", "O", "Zn", "O", "Zn", "O", "Zn", "O", "Zn", "Zn", "O", "O", "O", "O", "Zn", "Zn", "Zn", "Zn", "O", "O", "O", "O", "Zn", "Zn", "Cd", "Cd", "Cd", "Cd", "Cd", "Cd", "Cd", "Cd", "Cd", "Cd", "Cd", "Cd", "Cd", "Cd"], "cartesian_positions_angstrom": [[1.613, 4.503, -15.22], [-0.005, 1.9, -15.275], [-0.003, 5.583, -12.716], [-0.004, 0.356, -12.714], [1.616, 2.901, -12.452], [-1.624, 2.904, -12.452], [1.617, 5.267, -10.258], [-1.621, 5.267, -10.259], [1.617, 3.308, -10.209], [-1.621, 3.308, -10.209], [-0.002, 5.894, -9.334], [-0.002, 0.669, -9.334], [-0.002, 7.882, -9.328], [-0.002, 2.656, -9.328], [-0.001, 5.234, -7.455], [-0.001, 10.46, -7.455], [-0.001, 8.487, -7.448], [-0.001, 3.261, -7.448], [1.618, 5.87, -6.537], [-1.62, 5.87, -6.537], [1.618, 7.85, -6.528], [-1.62, 7.85, -6.528], [1.619, 5.232, -4.665], [1.619, 3.255, -4.664], [-1.619, 5.232, -4.665], [-1.619, 3.255, -4.664], [0.0, 2.62, -3.74], [0.0, 0.64, -3.74], [0.0, 7.846, -3.74], [0.0, 5.866, -3.74], [0.0, 0.008, -1.87], [0.0, 8.479, -1.87], [0.0, 5.233, -1.87], [0.0, 3.253, -1.87], [1.619, 2.62, -0.935], [-1.619, 5.866, -0.935], [-1.619, 2.62, -0.935], [1.619, 5.866, -0.935], [-1.619, 5.233, 0.935], [-1.619, 3.253, 0.935], [1.619, 5.233, 0.935], [1.619, 3.253, 0.935], [0.0, 7.846, 1.87], [0.0, 5.866, 1.87], [0.0, 2.62, 1.87], [0.0, 0.64, 1.87], [0.0, 5.233, 3.74], [0.0, 3.253, 3.74], [0.0, 0.008, 3.74], [0.0, 8.479, 3.74], [-1.619, 2.616, 4.663], [1.619, 5.864, 4.664], [1.619, 2.616, 4.663], [-1.619, 5.864, 4.664], [-1.619, 5.217, 6.523], [1.62, 5.217, 6.523], [-1.619, 3.238, 6.541], [1.62, 3.238, 6.541], [0.0, 0.62, 7.447], [0.0, 5.846, 7.447], [0.0, 7.819, 7.454], [0.0, 2.593, 7.454], [0.0, 10.433, 9.315], [0.0, 5.207, 9.315], [0.0, 8.444, 9.343], [0.0, 3.219, 9.343], [1.62, 5.838, 10.211], [-1.619, 5.838, 10.21], [-1.619, 7.799, 10.266], [1.619, 7.799, 10.266], [-1.619, 5.354, 12.422], [1.62, 5.356, 12.422], [-0.001, 8.044, 12.72], [-0.0, 2.819, 12.72], [-0.008, 6.443, 15.239], [-1.625, 3.83, 15.254], [1.614, 3.831, 15.255], [-0.009, 1.218, 15.239], [-0.015, 4.822, 17.691], [1.603, 7.452, 17.778], [3.229, 4.825, 17.691], [1.606, 2.229, 17.78], [1.604, 5.828, 20.189], [-0.018, 3.207, 20.254]]}}, {"contact_face": "(0001)", "contact_strains_percent": [6.1, -6.9], "area_angstrom2": 67.7, "formula": "Cd52O64Zn64", "electron_barrier_eV": 0.09, "hole_barrier_eV": 2.41, "interface_energy_J_per_m2": 0.69, "k_mesh": [4, 4, 1], "largest_force_eV_per_angstrom": 0.048, "relaxation_settled": true, "thickest_mixed_layer_angstrom": 0.0, "contact_atoms": 52, "contact_atoms_over_3.6_angstrom_from_the_semiconductors": 36, "structure_from_the_learned_potential": {"lattice_angstrom": [[6.478, 5.226, 0.0], [-6.478, 5.226, 0.0], [4.295, -2.365, 39.825]], "species": ["Cd", "Cd", "Cd", "Cd", "Cd", "Cd", "Cd", "Cd", "Cd", "Cd", "Cd", "Cd", "Cd", "Cd", "Cd", "Cd", "Cd", "Zn", "Zn", "Zn", "Zn", "O", "O", "O", "O", "O", "O", "O", "O", "Zn", "Zn", "Zn", "Zn", "Zn", "Zn", "Zn", "Zn", "O", "O", "O", "O", "O", "O", "O", "O", "Zn", "Zn", "Zn", "Zn", "Zn", "O", "Zn", "O", "Zn", "O", "Zn", "O", "Zn", "O", "Zn", "O", "Zn", "O", "Zn", "O", "Zn", "O", "Zn", "O", "Zn", "O", "Zn", "O", "Zn", "O", "Zn", "O", "Zn", "O", "Zn", "O", "Zn", "O", "Zn", "O", "Zn", "O", "Zn", "O", "Zn", "O", "Zn", "O", "Zn", "O", "Zn", "O", "Zn", "O", "Zn", "O", "Zn", "O", "Zn", "O", "Zn", "O", "Zn", "O", "Zn", "O", "Zn", "O", "Zn", "Zn", "Zn", "Zn", "O", "O", "O", "O", "O", "O", "O", "O", "Zn", "Zn", "Zn", "Zn", "Zn", "Zn", "Zn", "Zn", "O", "O", "O", "O", "O", "O", "O", "O", "Zn", "Zn", "Zn", "Zn", "Cd", "Cd", "Cd", "Cd", "Cd", "Cd", "Cd", "Cd", "Cd", "Cd", "Cd", "Cd", "Cd", "Cd", "Cd", "Cd", "Cd", "Cd", "Cd", "Cd", "Cd", "Cd", "Cd", "Cd", "Cd", "Cd", "Cd", "Cd", "Cd", "Cd", "Cd", "Cd", "Cd", "Cd", "Cd"], "cartesian_positions_angstrom": [[2.524, 6.325, -16.069], [-2.528, 5.769, -15.948], [1.11, 1.583, -15.672], [5.361, 5.004, -15.632], [0.357, 4.493, -15.691], [-0.241, 7.332, -15.059], [-1.751, 2.671, -15.148], [1.912, 9.16, -15.003], [3.211, 3.272, -14.853], [3.473, 5.483, -12.955], [0.132, 0.211, -12.803], [-0.175, 5.311, -12.843], [-3.27, 5.516, -12.794], [1.53, 2.836, -12.452], [-1.552, 7.985, -12.387], [-1.59, 2.737, -12.3], [1.637, 7.668, -12.357], [1.613, 5.199, -10.27], [-4.86, 5.174, -10.266], [-1.638, 5.193, -10.266], [4.87, 5.196, -10.278], [1.623, 3.251, -10.227], [-1.622, 8.457, -10.215], [-1.625, 3.231, -10.151], [1.619, 8.444, -10.232], [-0.01, 5.841, -9.366], [3.241, 5.829, -9.37], [0.005, 0.61, -9.351], [-3.253, 5.836, -9.35], [-3.247, 7.822, -9.325], [0.022, 2.594, -9.305], [-0.002, 7.824, -9.312], [3.223, 7.812, -9.292], [-0.003, 5.207, -7.456], [3.238, 5.204, -7.459], [-0.002, 10.434, -7.446], [-3.243, 5.208, -7.445], [3.239, 3.227, -7.468], [0.005, 3.231, -7.453], [-0.001, 8.456, -7.461], [-3.246, 3.231, -7.447], [1.618, 5.846, -6.553], [-1.62, 5.85, -6.549], [4.853, 5.849, -6.55], [-4.861, 5.85, -6.543], [1.624, 2.606, -6.519], [-1.622, 7.831, -6.525], [-1.618, 2.606, -6.523], [1.613, 7.827, -6.516], [1.619, 5.232, -4.661], [1.62, 3.253, -4.669], [-1.619, 5.231, -4.659], [-1.62, 3.251, -4.67], [4.858, 5.231, -4.66], [-1.619, 8.477, -4.673], [-4.858, 5.23, -4.656], [1.619, 8.476, -4.668], [0.0, 2.62, -3.74], [0.0, 0.64, -3.74], [-3.239, 2.62, -3.74], [3.239, 5.866, -3.74], [3.239, 2.62, -3.74], [-3.239, 5.866, -3.74], [0.0, 7.846, -3.74], [0.0, 5.866, -3.74], [3.239, 5.233, -1.87], [3.239, 3.253, -1.87], [0.0, 5.233, -1.87], [0.0, 3.253, -1.87], [0.0, 0.008, -1.87], [0.0, 8.479, -1.87], [-3.239, 5.233, -1.87], [-3.239, 3.253, -1.87], [1.619, 2.62, -0.935], [-4.858, 5.866, -0.935], [-1.619, 2.62, -0.935], [4.858, 5.866, -0.935], [-1.619, 7.846, -0.935], [-1.619, 5.866, -0.935], [1.619, 7.846, -0.935], [1.619, 5.866, -0.935], [4.858, 5.233, 0.935], [-1.619, 8.479, 0.935], [1.619, 5.233, 0.935], [1.619, 3.253, 0.935], [-4.858, 5.233, 0.935], [1.619, 8.479, 0.935], [-1.619, 5.233, 0.935], [-1.619, 3.253, 0.935], [3.239, 2.62, 1.87], [-3.239, 5.866, 1.87], [0.0, 2.62, 1.87], [0.0, 0.64, 1.87], [0.0, 7.846, 1.87], [0.0, 5.866, 1.87], [-3.239, 2.62, 1.87], [3.239, 5.866, 1.87], [0.0, 0.008, 3.74], [0.0, 8.479, 3.74], [3.239, 5.233, 3.74], [3.239, 3.253, 3.74], [-3.239, 5.233, 3.74], [-3.239, 3.253, 3.74], [0.0, 5.233, 3.74], [0.0, 3.253, 3.74], [-1.619, 7.846, 4.658], [-1.62, 5.867, 4.67], [1.619, 2.62, 4.66], [-4.858, 5.866, 4.671], [1.62, 7.847, 4.659], [1.619, 5.867, 4.668], [-1.619, 2.62, 4.658], [4.858, 5.866, 4.668], [1.615, 5.222, 6.517], [4.859, 5.224, 6.52], [-4.856, 5.224, 6.523], [-1.622, 5.225, 6.522], [-1.616, 3.244, 6.546], [1.62, 8.467, 6.547], [-1.62, 8.467, 6.547], [1.617, 3.24, 6.55], [3.236, 5.852, 7.446], [0.001, 0.628, 7.453], [-0.002, 5.852, 7.456], [-3.238, 5.85, 7.463], [-0.001, 7.829, 7.449], [3.244, 7.829, 7.448], [-3.239, 7.826, 7.451], [-0.003, 2.604, 7.459], [3.229, 5.218, 9.297], [0.003, 10.45, 9.308], [0.002, 5.218, 9.308], [-3.237, 5.221, 9.321], [-0.001, 8.466, 9.356], [-3.23, 3.236, 9.351], [-0.006, 3.234, 9.37], [3.237, 3.233, 9.358], [4.85, 5.868, 10.182], [1.616, 5.859, 10.212], [-1.613, 5.874, 10.205], [-4.86, 5.847, 10.218], [1.622, 7.815, 10.232], [-1.618, 7.83, 10.274], [1.613, 2.575, 10.249], [-1.62, 2.604, 10.312], [4.773, 5.239, 12.302], [1.696, 5.468, 12.417], [-1.519, 5.349, 12.361], [-4.859, 5.439, 12.448], [-3.201, 2.953, 12.746], [-0.009, 8.068, 12.883], [3.069, 2.881, 12.803], [-0.089, 2.708, 12.92], [0.345, 4.933, 14.968], [5.655, 5.525, 14.981], [-2.502, 6.273, 14.945], [-4.521, 4.32, 15.312], [2.614, 6.613, 15.157], [1.198, 2.046, 15.993], [3.454, 3.807, 15.74], [-1.709, 3.157, 15.838], [-0.188, 7.735, 16.012], [-1.106, 5.418, 17.768], [1.202, 6.85, 18.892], [4.779, 2.982, 18.663], [1.788, 4.04, 18.215], [-3.114, 3.51, 18.481], [0.468, -0.497, 17.925], [3.974, 5.908, 17.878], [2.602, 1.132, 18.884], [-0.319, 2.208, 18.972], [0.32, 4.443, 20.82], [2.551, 5.9, 22.038], [-0.31, 7.242, 21.578], [3.157, 3.124, 21.19], [-1.748, 2.554, 21.625], [-4.643, 3.715, 20.979], [5.294, 5.006, 20.799], [-2.492, 5.448, 21.558], [1.047, 1.238, 21.959]]}, "structure_relaxed_in_r2scan": {"lattice_angstrom": [[6.478, 5.226, 0.0], [-6.478, 5.226, 0.0], [4.411, -2.494, 39.99]], "species": ["Cd", "Cd", "Cd", "Cd", "Cd", "Cd", "Cd", "Cd", "Cd", "Cd", "Cd", "Cd", "Cd", "Cd", "Cd", "Cd", "Cd", "Zn", "Zn", "Zn", "Zn", "O", "O", "O", "O", "O", "O", "O", "O", "Zn", "Zn", "Zn", "Zn", "Zn", "Zn", "Zn", "Zn", "O", "O", "O", "O", "O", "O", "O", "O", "Zn", "Zn", "Zn", "Zn", "Zn", "O", "Zn", "O", "Zn", "O", "Zn", "O", "Zn", "O", "Zn", "O", "Zn", "O", "Zn", "O", "Zn", "O", "Zn", "O", "Zn", "O", "Zn", "O", "Zn", "O", "Zn", "O", "Zn", "O", "Zn", "O", "Zn", "O", "Zn", "O", "Zn", "O", "Zn", "O", "Zn", "O", "Zn", "O", "Zn", "O", "Zn", "O", "Zn", "O", "Zn", "O", "Zn", "O", "Zn", "O", "Zn", "O", "Zn", "O", "Zn", "O", "Zn", "O", "Zn", "Zn", "Zn", "Zn", "O", "O", "O", "O", "O", "O", "O", "O", "Zn", "Zn", "Zn", "Zn", "Zn", "Zn", "Zn", "Zn", "O", "O", "O", "O", "O", "O", "O", "O", "Zn", "Zn", "Zn", "Zn", "Cd", "Cd", "Cd", "Cd", "Cd", "Cd", "Cd", "Cd", "Cd", "Cd", "Cd", "Cd", "Cd", "Cd", "Cd", "Cd", "Cd", "Cd", "Cd", "Cd", "Cd", "Cd", "Cd", "Cd", "Cd", "Cd", "Cd", "Cd", "Cd", "Cd", "Cd", "Cd", "Cd", "Cd", "Cd"], "cartesian_positions_angstrom": [[2.505, 6.395, -16.195], [-2.56, 5.855, -16.065], [1.083, 1.623, -15.596], [5.421, 4.97, -15.6], [0.371, 4.522, -15.73], [-0.23, 7.312, -15.029], [-1.781, 2.709, -15.23], [1.899, 9.201, -15.185], [3.168, 3.399, -14.967], [3.453, 5.514, -12.864], [0.11, 0.229, -12.719], [-0.072, 5.362, -12.771], [-3.298, 5.443, -12.786], [1.626, 2.864, -12.43], [-1.63, 7.927, -12.382], [-1.518, 2.773, -12.335], [1.587, 7.891, -12.409], [1.619, 5.201, -10.264], [-4.863, 5.173, -10.249], [-1.63, 5.192, -10.284], [4.878, 5.2, -10.296], [1.631, 3.256, -10.186], [-1.622, 8.468, -10.2], [-1.62, 3.239, -10.149], [1.625, 8.447, -10.201], [-0.008, 5.844, -9.366], [3.249, 5.83, -9.372], [0.004, 0.616, -9.342], [-3.244, 5.838, -9.357], [-3.237, 7.825, -9.311], [0.019, 2.601, -9.304], [-0.003, 7.829, -9.314], [3.234, 7.814, -9.301], [-0.002, 5.21, -7.472], [3.242, 5.206, -7.474], [-0.002, 10.435, -7.456], [-3.239, 5.208, -7.464], [3.242, 3.233, -7.443], [0.005, 3.238, -7.437], [0.0, 8.46, -7.446], [-3.242, 3.234, -7.438], [1.621, 5.848, -6.555], [-1.618, 5.85, -6.549], [4.854, 5.852, -6.546], [-4.856, 5.851, -6.544], [1.623, 2.606, -6.52], [-1.618, 7.83, -6.523], [-1.618, 2.607, -6.524], [1.617, 7.828, -6.521], [1.62, 5.232, -4.671], [1.62, 3.253, -4.662], [-1.619, 5.23, -4.668], [-1.619, 3.252, -4.664], [4.857, 5.23, -4.667], [-1.619, 8.477, -4.665], [-4.858, 5.229, -4.666], [1.618, 8.476, -4.664], [0.0, 2.62, -3.74], [0.0, 0.64, -3.74], [-3.239, 2.62, -3.74], [3.239, 5.866, -3.74], [3.239, 2.62, -3.74], [-3.239, 5.866, -3.74], [0.0, 7.846, -3.74], [0.0, 5.866, -3.74], [3.239, 5.233, -1.87], [3.239, 3.253, -1.87], [0.0, 5.233, -1.87], [0.0, 3.253, -1.87], [0.0, 0.008, -1.87], [0.0, 8.479, -1.87], [-3.239, 5.233, -1.87], [-3.239, 3.253, -1.87], [1.619, 2.62, -0.935], [-4.858, 5.866, -0.935], [-1.619, 2.62, -0.935], [4.858, 5.866, -0.935], [-1.619, 7.846, -0.935], [-1.619, 5.866, -0.935], [1.619, 7.846, -0.935], [1.619, 5.866, -0.935], [4.858, 5.233, 0.935], [-1.619, 8.479, 0.935], [1.619, 5.233, 0.935], [1.619, 3.253, 0.935], [-4.858, 5.233, 0.935], [1.619, 8.479, 0.935], [-1.619, 5.233, 0.935], [-1.619, 3.253, 0.935], [3.239, 2.62, 1.87], [-3.239, 5.866, 1.87], [0.0, 2.62, 1.87], [0.0, 0.64, 1.87], [0.0, 7.846, 1.87], [0.0, 5.866, 1.87], [-3.239, 2.62, 1.87], [3.239, 5.866, 1.87], [0.0, 0.008, 3.74], [0.0, 8.479, 3.74], [3.239, 5.233, 3.74], [3.239, 3.253, 3.74], [-3.239, 5.233, 3.74], [-3.239, 3.253, 3.74], [0.0, 5.233, 3.74], [0.0, 3.253, 3.74], [-1.62, 7.848, 4.666], [-1.62, 5.871, 4.659], [1.619, 2.622, 4.67], [-4.857, 5.871, 4.659], [1.62, 7.848, 4.666], [1.619, 5.871, 4.656], [-1.619, 2.622, 4.667], [4.858, 5.871, 4.657], [1.614, 5.232, 6.514], [4.861, 5.236, 6.519], [-4.854, 5.235, 6.52], [-1.625, 5.235, 6.52], [-1.616, 3.256, 6.541], [1.619, 8.482, 6.539], [-1.623, 8.482, 6.542], [1.616, 3.254, 6.546], [3.235, 5.871, 7.42], [0.003, 0.649, 7.429], [-0.003, 5.872, 7.43], [-3.239, 5.87, 7.443], [-0.002, 7.844, 7.453], [3.242, 7.843, 7.455], [-3.24, 7.841, 7.462], [-0.004, 2.62, 7.472], [3.23, 5.243, 9.286], [0.012, 10.479, 9.3], [-0.007, 5.246, 9.298], [-3.24, 5.249, 9.32], [0.001, 8.494, 9.339], [-3.237, 3.266, 9.335], [-0.006, 3.263, 9.366], [3.234, 3.258, 9.35], [4.855, 5.903, 10.134], [1.614, 5.892, 10.165], [-1.615, 5.911, 10.18], [-4.859, 5.889, 10.197], [1.62, 7.839, 10.233], [-1.612, 7.866, 10.267], [1.612, 2.613, 10.267], [-1.628, 2.633, 10.298], [4.779, 5.37, 12.3], [1.658, 5.387, 12.373], [-1.545, 5.46, 12.381], [-4.807, 5.486, 12.445], [-3.227, 2.962, 12.674], [0.041, 8.135, 12.8], [3.232, 2.88, 12.734], [-0.099, 2.792, 12.858], [0.346, 4.868, 15.04], [5.646, 5.456, 15.057], [-2.578, 6.296, 15.034], [-4.541, 4.278, 15.335], [2.582, 6.6, 15.068], [1.174, 1.931, 16.174], [3.315, 3.833, 15.711], [-1.728, 3.123, 15.788], [-0.182, 7.676, 16.048], [-1.146, 5.406, 17.786], [1.214, 6.774, 19.053], [4.715, 2.956, 18.601], [1.801, 3.939, 18.313], [-3.151, 3.442, 18.416], [0.499, -0.594, 18.045], [3.914, 5.89, 17.79], [2.67, 0.997, 19.159], [-0.355, 2.214, 18.987], [0.328, 4.518, 20.848], [2.68, 5.817, 22.211], [-0.362, 7.4, 21.526], [3.203, 3.116, 21.256], [-1.706, 2.588, 21.689], [-4.501, 3.654, 21.078], [5.283, 5.062, 20.691], [-2.403, 5.437, 21.876], [1.066, 1.241, 21.924]]}}], "notes_on_the_results": {"notes": ["at electron barriers under 0.37 eV the Fermi level is inside r²SCAN's own conduction band, whose electrons may hold the barrier up", "in cells 1 and 2 the thin contact has sheared, changed its structure or lost its order, as most atoms in its middle have left its crystal's sites, and the interface energy includes what that gained"]}, "run_times": ["structure search with the learned potential PET-MAD, 2 runs (84 to 180 atoms): 488 to 747 s each on 16 vCPUs (AMD EPYC).", "r²SCAN relaxation in our DFT code, 2 runs (84 to 180 atoms): 68 to 213 s each on 16 vCPUs (AMD EPYC).", "r²SCAN single point in our DFT code (84 atoms): 751 s on 16 vCPUs (Intel Xeon).", "r²SCAN single point in our DFT code (180 atoms): 309 s on 16 vCPUs (AMD EPYC)."]}